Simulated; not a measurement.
{"formula": "PbLuCuSe2S", "space_group": "Cmcm", "property": "electric field gradients and quadrupole couplings", "method": {"name": "r²SCAN", "program": "dft", "known_error": "In our tests on 74 crystals, 83 quadrupole couplings of various elements lay typically 10% from the measured ones, and within 25% four times in five, though small ones can be far off."}, "notes": ["The gradients are for atoms at rest. Vzz is the tensor's principal value of largest size. A coupling is the size of eQVzz/h, for the isotope's tabulated quadrupole moment Q (Stone, IAEA, INDC(NDS)-0833, 2021).", "Spin–orbit coupling is left out, which can move the gradients at and beside Pb and Lu. In our tests it moved some heavy elements' by next to nothing, and Bi's in Bi₂Se₃ by over half.", "We haven't compared a gradient at Pb with measurement, so the known error doesn't cover it.", "The remaining notes are on the crystal's structure and ground state.", "r²SCAN puts Cu's and Ag's filled d levels too high, so such a compound's gap is typically 0.6 to 1.1 eV too narrow, and can close.", "With spin–orbit coupling a gap in r²SCAN is usually too narrow, so it needn't be nearer the real one than the gap without."], "caution": "Some of these results are doubtful; see the notes after them.", "structure": {"cell": {"a": 3.979, "b": 13.424, "c": 10.082}, "sites": [["Pb", "4c", 0, 0.2579, 0.25], ["Lu", "4a", 0, 0, 0], ["Cu", "4c", 0, 0.5256, 0.25], ["Se", "8f", 0, 0.3597, 0.5613], ["S", "4c", 0, 0.9303, 0.25]], "relaxed_in": "r²SCAN", "starting_structure": "a calculated one from the Open Quantum Materials Database"}, "values": {"sites": {"Pb": {"Vzz_1e21_V_per_m2": -7.2, "asymmetry": 0.23}, "Lu": {"Vzz_1e21_V_per_m2": -4.54, "asymmetry": 0.37, "isotope": "175Lu", "quadrupole_coupling_size_MHz": 383, "highest_NQR_line_MHz": 81.0}, "Cu": {"Vzz_1e21_V_per_m2": 0.25, "asymmetry": 0.69, "Vzz_axis": "along c", "isotope": "63Cu", "quadrupole_coupling_size_MHz": 1.32, "highest_NQR_line_MHz": 0.71}, "Se": {"Vzz_1e21_V_per_m2": 5.38, "asymmetry": 0.8}, "S": {"Vzz_1e21_V_per_m2": -5.31, "asymmetry": 0.66, "isotope": "33S", "quadrupole_coupling_size_MHz": 8.91, "highest_NQR_line_MHz": 4.77}}}, "ground_state": {"method": "r²SCAN", "program": "dft", "energy_above_hull_meV_per_atom": 12, "magnetic_order": "none"}, "notes_on_the_results": {"notes": ["By Löwdin's projections, Cu's d orbitals hold 9.78 electrons, and dxy + dx²−y² − (dxz + dyz)/2 − dz² is +0.02, with z along the axis of Vzz. These counts move charge from anions to cations, so they compare only between sites with like neighbours, and to about 0.03 electron. A positive imbalance makes Vzz more positive, but uneven p orbitals, which aren't counted, often outweigh it.", "Where the asymmetry is near 1, Vzz's sign and axis say little."]}, "run_times": {"this_property": ["r²SCAN single point with electric field gradients (12 atoms, 180 k-points): 61 s on 4 vCPUs (Intel Xeon).", "r²SCAN single point (12 atoms, 180 k-points): 72 s on 4 vCPUs (Intel Xeon).", "Together these used 8.9 vCPU-minutes."]}}